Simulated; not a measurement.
{"formula": "SrCdB2O5", "space_group": "C2/c", "property": "dielectric response", "method": {"name": "r²SCAN perturbation theory, at 0 K", "program": "dft", "known_error": "In our tests against measurements, in r²SCAN, electronic permittivities of main-group and closed-shell compounds were typically 4% too high (65 crystals), and static ones under 20 were 4% off (85, mostly measured at room temperature)."}, "notes": ["The indices and the reflectance, at normal incidence, hold well below the gap and above the vibrations, and the polarisability is by Clausius and Mossotti's relation. A single permittivity is a mean over directions, and the single index and the reflectance follow from the mean electronic permittivity. The principal indices are listed lowest first, and the birefringence is their spread.", "Tensors have x along a and y in the plane of a and b, and a Born tensor is that of the atom at its site's listed position, with a row for each direction of the field. An element's sites are numbered in the structure's order.", "The listed frequencies are harmonic, at Γ and transverse, with each degenerate set given once. Stability away from Γ wasn't calculated.", "The remaining notes are on the crystal's structure and ground state.", "The gap in r²SCAN is typically 20 to 30% too narrow, by our tests."], "structure": {"cell": {"a": 7.64, "b": 10.175, "c": 11.148, "beta": 99.21}, "sites": [["Sr", "4e", 0, 0.1311, 0.25], ["Sr", "4e", 0, 0.684, 0.25], ["Cd", "8f", 0.1635, 0.4017, 0.4429], ["B", "8f", 0.0928, 0.1361, 0.004], ["B", "8f", 0.228, 0.4035, 0.1688], ["O", "8f", 0.0612, 0.195, 0.4763], ["O", "8f", 0.1122, 0.1155, 0.8809], ["O", "8f", 0.1207, 0.4941, 0.6269], ["O", "8f", 0.2078, 0.3216, 0.2606], ["O", "8f", 0.2185, 0.0961, 0.0963]], "relaxed_in": "r²SCAN", "starting_structure": "a measured one from the Crystallography Open Database"}, "values": {"static_permittivity": 8.9, "electronic_permittivity": 3.1, "ionic_permittivity": 5.79, "refractive_index": 1.76, "principal_refractive_indices": [1.749, 1.749, 1.788], "birefringence": 0.039, "reflectance_below_the_gap": 0.076, "electronic_polarisability_Å3_per_formula_unit": 10.5, "static_permittivity_tensor": [[10.6, 0, 0.18], [0, 7.43, 0], [0.18, 0, 8.64]], "electronic_permittivity_tensor": [[3.14, 0, -0.07], [0, 3.06, 0], [-0.07, 0, 3.11]], "born_charges_e": [{"site": "Sr1", "mean": 2.51, "tensor": [[2.4, 0, -0.19], [0, 2.46, 0], [-0.26, 0, 2.67]]}, {"site": "Sr2", "mean": 2.53, "tensor": [[2.51, 0, 0.19], [0, 2.68, 0], [0.21, 0, 2.4]]}, {"site": "Cd", "mean": 2.42, "tensor": [[2.43, 0.03, -0.02], [0.04, 2.5, 0.05], [0, 0.14, 2.35]]}, {"site": "B1", "mean": 2.11, "tensor": [[2.56, -0.9, -0.26], [-1.04, 1.07, -0.04], [-0.07, 0, 2.69]]}, {"site": "B2", "mean": 2.08, "tensor": [[2.23, -0.56, -0.51], [-0.6, 2.01, -0.86], [-0.58, -1.17, 1.99]]}, {"site": "O1", "mean": -1.9, "tensor": [[-2.45, -0.54, 0.14], [-0.58, -1.72, 0.14], [0.06, 0.14, -1.53]]}, {"site": "O2", "mean": -1.76, "tensor": [[-1.95, 0.35, 0.8], [0.34, -1.11, -0.07], [0.76, 0.01, -2.22]]}, {"site": "O3", "mean": -1.83, "tensor": [[-1.88, -0.34, -0.1], [-0.45, -1.99, -0.25], [-0.15, -0.42, -1.63]]}, {"site": "O4", "mean": -1.85, "tensor": [[-1.52, -0.14, 0.3], [-0.11, -1.83, 0.4], [0.38, 0.54, -2.19]]}, {"site": "O5", "mean": -1.79, "tensor": [[-1.88, 0.45, -0.36], [0.45, -1.5, 0.17], [-0.36, 0.13, -1.99]]}], "infrared_active_frequencies_cm-1": [68, 73, 98, 104, 115, 128, 137, 139, 144, 155, 166, 181, 192, 207, 214, 215, 225, 232, 239, 257, 262, 276, 294, 301, 314, 345, 354, 451, 459, 499, 511, 602, 618, 645, 646, 698, 698, 743, 744, 807, 815, 988, 991, 1112, 1148, 1236, 1261, 1338, 1342, 1368, 1385], "permittivity_that_each_adds": [0.31, 0.02, 0.07, 0.02, 0.1, 0.0, 0.0, 0.16, 0.06, 1.3, 0.27, 0.32, 0.25, 0.46, 0.14, 0.11, 0.68, 0.03, 0.0, 0.34, 0.05, 0.11, 0.08, 0.09, 0.08, 0.02, 0.01, 0.0, 0.0, 0.0, 0.0, 0.08, 0.0, 0.0, 0.0, 0.01, 0.04, 0.01, 0.01, 0.01, 0.0, 0.01, 0.0, 0.24, 0.02, 0.02, 0.01, 0.09, 0.01, 0.06, 0.06], "other_optical_frequencies_cm-1": [67, 74, 84, 92, 102, 107, 107, 114, 127, 133, 140, 151, 166, 186, 186, 190, 195, 203, 216, 220, 225, 231, 248, 252, 284, 287, 308, 309, 337, 356, 447, 451, 499, 499, 599, 614, 642, 650, 722, 726, 756, 757, 814, 821, 990, 993, 1113, 1131, 1239, 1260, 1321, 1321, 1372, 1415], "highest_polar_longitudinal_frequency_cm-1": 1441}, "ground_state": {"method": "r²SCAN", "program": "dft", "energy_above_hull_meV_per_atom": 0, "magnetic_order": "none"}, "notes_on_the_results": {"notes": ["Of the 5.79 that the ions add to the mean permittivity, 1.30 comes from the vibration at 155 cm⁻¹ (kinetic energy 58% O, 16% Cd, 15% B and 10% Sr) and 0.68 from that at 225 cm⁻¹ (63% O and 24% Sr). The lowest vibration that adds 0.1 or more is at 68 cm⁻¹ (42% Cd, 39% Sr and 19% O), and adds 0.31. The polar vibrations' mean frequency, weighted by what each adds and taken over inverse squares, is 162 cm⁻¹.", "The lowest optical vibration's kinetic energy is 58% Sr and 35% O, and the highest one's 72% B and 27% O.", "The structure's symmetry forbids piezoelectricity."]}, "run_times": {"this_property": ["r²SCAN DFPT Γ-point phonons, permittivity and Born charges with their ground state (36 atoms, 24 k-points, further k-points of its own for the field's response): 1.8 min on 16 vCPUs (Intel Xeon)."]}}